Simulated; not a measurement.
{"formula": "Y2Pt6CuB", "space_group": "R-3m", "property": "electric field gradients and quadrupole couplings", "method": {"name": "r²SCAN", "program": "dft", "known_error": "These runs use's own PAW data, which differ from the ground state's."}, "notes": ["The gradients are for atoms at rest. Vzz is the tensor's principal value of largest size. A coupling is the size of eQVzz/h, for the isotope's tabulated quadrupole moment Q (Stone, IAEA, INDC(NDS)-0833, 2021).", "Spin–orbit coupling is left out, which can move the gradients at and beside Pt. In our tests it moved some heavy elements' by next to nothing, and Bi's in Bi₂Se₃ by over half.", "We haven't compared a gradient at Pt with measurement, so the known error doesn't cover it."], "caution": "Some of these results are doubtful; see the notes after them.", "structure": {"cell": {"a": 5.518, "c": 19.79}, "sites": [["Y", "6c", 0, 0, 0.2928], ["Pt", "18h", 0.163, 0.837, 0.0998], ["Cu", "3a", 0, 0, 0], ["B", "3b", 0, 0, 0.5]], "relaxed_in": "r²SCAN", "starting_structure": "a calculated one from the Alexandria database"}, "values": {"sites": {"Y": {"Vzz_1e21_V_per_m2": 3.78, "asymmetry": 0.0}, "Pt": {"Vzz_1e21_V_per_m2": -30.3, "asymmetry": 0.12, "Vzz_axis": "at 26° to its shortest bond (to B)"}, "Cu": {"Vzz_1e21_V_per_m2": -6.42, "asymmetry": 0.0, "isotope": "63Cu", "quadrupole_coupling_size_MHz": 34.2, "highest_NQR_line_MHz": 17.1}, "B": {"Vzz_1e21_V_per_m2": -0.34, "asymmetry": 0.0, "isotope": "11B", "quadrupole_coupling_size_MHz": 0.338, "highest_NQR_line_MHz": 0.169}}}, "ground_state": {"method": "r²SCAN", "program": "dft", "energy_above_hull_meV_per_atom": 72, "magnetic_order": "none"}, "notes_on_the_results": {"notes": ["Among the atoms of Pt, Vzz lies along 3 different directions.", "By Löwdin's projections in the DFT code, Pt's d orbitals hold 8.99 electrons, and dxy + dx²−y² − (dxz + dyz)/2 − dz² is +0.20, with z along the axis of Vzz. These counts move charge from anions to cations, so they compare only between sites with like neighbours, and to about 0.03 electron. A positive imbalance makes Vzz more positive, but uneven p orbitals, which aren't counted, often outweigh it.", "The gradient at Pt is what is left of large parts that cancel.", "At Y, Cu and B, a coarser mesh of k-points may change the gradient by up to a quarter, or by 0.04 × 10²¹ V/m² where it is small."]}, "run_times": {"this_property": ["r²SCAN single point with electric field gradients (10 atoms, 2,560 k-points): 73 s on 4 vCPUs (Intel Xeon).", "r²SCAN single point with electric field gradients on a coarser k-mesh as a check (10 atoms, 1,372 k-points): 76 s on 4 vCPUs (Intel Xeon).", "r²SCAN single point (10 atoms, 675 k-points): 32 s on 4 vCPUs (AMD EPYC).", "Together these used 12 vCPU-minutes."]}}